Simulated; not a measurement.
{"formula": "RbCd(CO3)F", "space_group": "P-6c2", "property": "relaxed structure and formation energy", "method": {"name": "r²SCAN", "program": "dft", "known_error": "On oxides and halides in our tests, it missed measured formation enthalpies by 0.07 eV per atom and volumes by 1% on average. Its competing phases and elements may have used any of our builds. Put on one zero, their energies agreed within 0.13 meV per atom in nine of ten, but about one magnetic run in fifty ended in another state."}, "notes": ["A learned potential took the relaxation's first steps, and DFT finished it. No distortion of lower symmetry was looked for, except any that an order of spins or orbitals brings, so the crystal may be unstable against one.", "The hull is built from a list of measured and predicted phases of these elements, in the same method. Most of those were relaxed by a learned potential and then loosely by DFT, which in a few left the potential's cell as it was.", "Our list of phases has no other structure of this formula, so none was compared.", "The gap in r²SCAN is typically 20 to 30% too narrow, by our tests."], "values": {"formation_energy_eV_per_atom": -1.929, "energy_above_hull_meV_per_atom": 0, "cohesive_energy_eV_per_atom": 4.62, "band_gap_eV": 3.77, "gap_is_direct": true, "least_direct_gap_eV": 3.77, "density_g_per_cm3": 4.29, "volume_Å3_per_atom": 15.3, "magnetic_order": "none", "dimensions_of_bonding": 3, "is_polar": false, "nearest_neighbours_Å": {"C–O": 1.29, "Cd–O": 2.24, "Cd–F": 2.27, "Rb–O": 2.92}, "neighbours": {"Rb": "6 O at 2.92 Å and 3 F at 3.01 Å", "Cd": "3 O at 2.24 Å and 2 F at 2.27 Å [CdO₃F₂ trigonal bipyramid]", "C": "3 O at 1.29 Å", "O": "1 C at 1.29 Å, 1 Cd at 2.24 Å (C–O–Cd 115°) and 2 Rb at 2.92 Å", "F": "2 Cd at 2.27 Å (180° apart) and 3 Rb at 3.01 Å"}, "shortest_distances_of_other_pairs_Å": {"Rb–Cd": 3.77}, "lowest_mixture_of_other_formulas": [{"formula": "CdCO3", "space_group": "R-3c", "share_of_atoms": 0.51, "formation_energy_eV_per_atom": -1.508, "structure_is_from": "the Materials Project"}, {"formula": "Rb2CO3", "space_group": "P2_1/c", "share_of_atoms": 0.245, "formation_energy_eV_per_atom": -1.885, "structure_is_from": "the Materials Project"}, {"formula": "Rb3Cd2F7", "space_group": "I4/mmm", "share_of_atoms": 0.245, "formation_energy_eV_per_atom": -2.743, "structure_is_from": "OQMD"}], "energy_above_that_mixture_meV_per_atom": -27}, "measured": ["Measured at an unlisted temperature: a = 5.211 Å and c = 9.065 Å (Yang et al., Chemistry of Materials, 2015; COD 4003214). The relaxed volume is 0.5% larger. In the measured cell, the relaxed fractional coordinates put every atom within 0.02 Å of its measured place.", "Measured: band gap 5.05 eV (powder, 295 K, UV-vis diffuse reflectance).", "Measured: band gap 5.35 eV (optical absorption edge).", "Measured: volume 15.23 Å³/atom (293 K, diffraction)."], "structure": {"cell": {"a": 5.215, "c": 9.093}, "sites": [["Rb", "2a", 0, 0, 0], ["Cd", "2d", "1/3", "2/3", 0.25], ["C", "2f", "2/3", "1/3", 0.25], ["O", "6k", 0.3952, 0.1231, 0.25], ["F", "2c", "1/3", "2/3", 0]], "relaxed_in": "r²SCAN", "before_relaxation": {"source": "a measured one from the Crystallography Open Database", "space_group": "P-6c2", "cell": {"a": 5.211, "c": 9.065}, "sites": [["Rb", "2a", 0, 0, 0], ["Cd", "2d", "1/3", "2/3", 0.25], ["C", "2f", "2/3", "1/3", 0.25], ["O", "6k", 0.3959, 0.1214, 0.25], ["F", "2c", "1/3", "2/3", 0]]}}, "notes_on_the_results": {"notes": ["Through its 3 O and 2 F, Cd shares corners with 2 Cd (Cd–F–Cd 180°) and 3 C. Through its 3 O, C shares corners with 3 Cd. That count leaves out Rb.", "The formation energy is relative to bcc Rb, hcp Cd, graphite, O₂ molecules and F₂ molecules.", "The relaxed crystal is itself among the listed phases, and the Materials Project or the COD lists a sample in its space group.", "No moments survive from a start with parallel spins.", "The band gap is direct, at Γ."]}, "run_times": {"relaxation_and_ground_state": ["r²SCAN single point, 2 runs (14 atoms): 14 s (196 k-points) and 17 s (75 k-points, spin-polarised) on 4 vCPUs (AMD EPYC).", "r²SCAN relaxation (14 atoms, 75 k-points, 4 steps): 8 s on 4 vCPUs (AMD EPYC).", "r²SCAN single point with band energies, 2 runs (14 atoms, 75 k-points): 10 s (bands at 8 k-points) and 11 s (bands at 48 k-points) on 4 vCPUs (AMD EPYC).", "Together these used 4.0 vCPU-minutes."]}}